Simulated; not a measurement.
{"series": "Capture at the (+1/0) level of Si_Ga in β-Ga₂O₃, alone and with a neighbouring defect", "what_changes": "the neighbour", "about": "These values are gathered from the members' own records, and the series may have further members that aren't given here. A pair of members is compared in the methods that have both. The methods disagree on it if two put it in opposite orders, each by more than any stated margin, and it's otherwise too close to tell if one is within that margin. Signs are counted likewise. A percentage is null where the mean size is within the margin. Agreement between methods doesn't show that they're right.", "quantities": [{"quantity": "the level above the valence band, in eV", "methods_and_checks": ["DFT, in supercells of 120 to 224 sites, with the screened hybrid HSE06, r²SCAN with 1/ε∞ of exact exchange (DD-r²SCAN), the middle-range hybrid HISS and plain r²SCAN. Each has its own band edges and its own curves, along the line between the two charges' minima. A small v is a vacancy. HSE06's levels passed their lab check, missing 55 measured ones, mostly in Si, Ge and GaN, by 0.13 eV on average (10% of the gap), while HISS's and r²SCAN's failed it. HSE06's differences within a host missed by 0.14 eV, nearly their own mean size, its only three in oxides were about 0.4 eV too shallow, and no gate oxide or silicon nitride was checked."], "members": [{"member": "Li_Ga–Si_Ga", "note": "It lies on site 1 of Ga's 2 kinds (4 O at a mean 1.84 Å in the crystal) and site 1 of Ga's 2 kinds (4 O at a mean 1.84 Å in the crystal).", "HSE06": 1.09, "DD-r²SCAN": 1.9, "HISS": 1.72, "r²SCAN": 0.27}, {"member": "Be_Ga–Si_Ga", "note": "It lies on site 1 of Ga's 2 kinds (4 O at a mean 1.84 Å in the crystal) and site 1 of Ga's 2 kinds (4 O at a mean 1.84 Å in the crystal). Its own record has further notes.", "HSE06": 0.86, "DD-r²SCAN": 1.7, "HISS": 1.54, "r²SCAN": 0.07}, {"member": "C_O–Si_Ga", "note": "It lies on site 1 of Ga's 2 kinds (4 O at a mean 1.84 Å in the crystal) and site 3 of O's 3 kinds (3 Ga at a mean 1.87 Å in the crystal). Its own record has further notes.", "HSE06": 3.01, "DD-r²SCAN": 3.48, "HISS": 3.57, "r²SCAN": 1.94}, {"member": "Si_Ga–O_i", "note": "It lies on site 1 of Ga's 2 kinds (4 O at a mean 1.84 Å in the crystal). 0 is never the stable charge. Its own record has further notes.", "HSE06": 3.33, "DD-r²SCAN": 4.0, "HISS": 4.18, "r²SCAN": 2.18}, {"member": "Mg_Ga–Si_Ga", "note": "It lies on site 1 of Ga's 2 kinds (4 O at a mean 1.84 Å in the crystal) and site 2 of Ga's 2 kinds (6 O at a mean 2.00 Å in the crystal). Its own record has further notes. It's outside the gap in r²SCAN.", "HSE06": 0.49, "HISS": 1.12, "r²SCAN": -0.08}, {"member": "Ca_Ga–Si_Ga", "note": "It lies on site 1 of Ga's 2 kinds (4 O at a mean 1.84 Å in the crystal) and site 2 of Ga's 2 kinds (6 O at a mean 2.00 Å in the crystal). It's outside the gap in r²SCAN.", "HSE06": 0.51, "DD-r²SCAN": 1.29, "HISS": 1.12, "r²SCAN": -0.08}, {"member": "Fe_Ga–Si_Ga", "note": "It lies on site 1 of Ga's 2 kinds (4 O at a mean 1.84 Å in the crystal) and site 2 of Ga's 2 kinds (6 O at a mean 2.00 Å in the crystal).", "HSE06": 3.32, "DD-r²SCAN": 4.12, "HISS": 3.63, "r²SCAN": 2.77}, {"member": "Si_Ga–Zn_Ga", "note": "It lies on site 1 of Ga's 2 kinds (4 O at a mean 1.84 Å in the crystal) and site 1 of Ga's 2 kinds (4 O at a mean 1.84 Å in the crystal).", "DD-r²SCAN": 1.48, "r²SCAN": 0.09}]}, {"quantity": "the mean of the two charges' relaxation energies, in eV", "methods_and_checks": ["DFT, in supercells of 120 to 224 sites, with the screened hybrid HSE06, r²SCAN with 1/ε∞ of exact exchange (DD-r²SCAN), the middle-range hybrid HISS and plain r²SCAN. Each has its own band edges and its own curves, along the line between the two charges' minima. A small v is a vacancy. These missed their lab check: 20 in HSE06, mostly in GaN, were too large by 0.17 eV on average (53% of their mean), as an offset and not a factor, though changes within a host were good to 28%."], "members": [{"member": "Li_Ga–Si_Ga", "note": "It lies on site 1 of Ga's 2 kinds (4 O at a mean 1.84 Å in the crystal) and site 1 of Ga's 2 kinds (4 O at a mean 1.84 Å in the crystal). r²SCAN's rests on an extended curve.", "HSE06": 1.13, "DD-r²SCAN": 1.35, "HISS": 1.42, "r²SCAN": 0.75}, {"member": "Be_Ga–Si_Ga", "note": "It lies on site 1 of Ga's 2 kinds (4 O at a mean 1.84 Å in the crystal) and site 1 of Ga's 2 kinds (4 O at a mean 1.84 Å in the crystal). Its own record has further notes. r²SCAN's rests on an extended curve.", "HSE06": 1.35, "DD-r²SCAN": 1.64, "HISS": 1.75}, {"member": "C_O–Si_Ga", "note": "It lies on site 1 of Ga's 2 kinds (4 O at a mean 1.84 Å in the crystal) and site 3 of O's 3 kinds (3 Ga at a mean 1.87 Å in the crystal). Its own record has further notes. HSE06's, DD-r²SCAN's, HISS's and r²SCAN's rest on an extended curve.", "r²SCAN": 2.03}, {"member": "Si_Ga–O_i", "note": "It lies on site 1 of Ga's 2 kinds (4 O at a mean 1.84 Å in the crystal). 0 is never the stable charge. Its own record has further notes. HSE06's, DD-r²SCAN's, HISS's and r²SCAN's rest on an extended curve."}, {"member": "Mg_Ga–Si_Ga", "note": "It lies on site 1 of Ga's 2 kinds (4 O at a mean 1.84 Å in the crystal) and site 2 of Ga's 2 kinds (6 O at a mean 2.00 Å in the crystal). Its own record has further notes. HSE06's and r²SCAN's rest on an extended curve.", "DD-r²SCAN": 1.37, "HISS": 1.47, "r²SCAN": 0.36}, {"member": "Ca_Ga–Si_Ga", "note": "It lies on site 1 of Ga's 2 kinds (4 O at a mean 1.84 Å in the crystal) and site 2 of Ga's 2 kinds (6 O at a mean 2.00 Å in the crystal). HSE06's and r²SCAN's rest on an extended curve.", "HSE06": 1.14, "DD-r²SCAN": 1.35, "HISS": 1.43, "r²SCAN": 0.37}, {"member": "Fe_Ga–Si_Ga", "note": "It lies on site 1 of Ga's 2 kinds (4 O at a mean 1.84 Å in the crystal) and site 2 of Ga's 2 kinds (6 O at a mean 2.00 Å in the crystal). r²SCAN's rests on an extended curve.", "DD-r²SCAN": 1.04, "HISS": 1.07, "r²SCAN": 0.75}, {"member": "Si_Ga–Zn_Ga", "note": "It lies on site 1 of Ga's 2 kinds (4 O at a mean 1.84 Å in the crystal) and site 1 of Ga's 2 kinds (4 O at a mean 1.84 Å in the crystal). HSE06's and r²SCAN's rest on an extended curve.", "HSE06": 1.17, "DD-r²SCAN": 1.32, "HISS": 1.39}]}, {"quantity": "the classical barrier to capturing an electron, in eV, where the level is in the gap and the curves give one under 2.5", "methods_and_checks": ["DFT, in supercells of 120 to 224 sites, with the screened hybrid HSE06, r²SCAN with 1/ε∞ of exact exchange (DD-r²SCAN), the middle-range hybrid HISS and plain r²SCAN. Each has its own band edges and its own curves, along the line between the two charges' minima. A small v is a vacancy. These missed their lab check: half of 16 in HSE06 were 0.12 to 2.3 eV where the measured activation energy is under 0.09, so a high one doesn't show that the real capture is slow."], "members": [{"member": "Li_Ga–Si_Ga", "note": "It lies on site 1 of Ga's 2 kinds (4 O at a mean 1.84 Å in the crystal) and site 1 of Ga's 2 kinds (4 O at a mean 1.84 Å in the crystal). HSE06's is 0.8 to 1.3, by where the extension begins. DD-r²SCAN's, HISS's and r²SCAN's rest on an extended curve."}, {"member": "Be_Ga–Si_Ga", "note": "It lies on site 1 of Ga's 2 kinds (4 O at a mean 1.84 Å in the crystal) and site 1 of Ga's 2 kinds (4 O at a mean 1.84 Å in the crystal). Its own record has further notes."}, {"member": "C_O–Si_Ga", "note": "It lies on site 1 of Ga's 2 kinds (4 O at a mean 1.84 Å in the crystal) and site 3 of O's 3 kinds (3 Ga at a mean 1.87 Å in the crystal). Its own record has further notes. HSE06's, DD-r²SCAN's and HISS's rest on an extended curve."}, {"member": "Si_Ga–O_i", "note": "It lies on site 1 of Ga's 2 kinds (4 O at a mean 1.84 Å in the crystal). 0 is never the stable charge. Its own record has further notes. HSE06's, DD-r²SCAN's, HISS's and r²SCAN's rest on an extended curve."}, {"member": "Mg_Ga–Si_Ga", "note": "It lies on site 1 of Ga's 2 kinds (4 O at a mean 1.84 Å in the crystal) and site 2 of Ga's 2 kinds (6 O at a mean 2.00 Å in the crystal). Its own record has further notes."}, {"member": "Ca_Ga–Si_Ga", "note": "It lies on site 1 of Ga's 2 kinds (4 O at a mean 1.84 Å in the crystal) and site 2 of Ga's 2 kinds (6 O at a mean 2.00 Å in the crystal)."}, {"member": "Fe_Ga–Si_Ga", "note": "It lies on site 1 of Ga's 2 kinds (4 O at a mean 1.84 Å in the crystal) and site 2 of Ga's 2 kinds (6 O at a mean 2.00 Å in the crystal). r²SCAN's rests on an extended curve.", "HSE06": 0.0, "DD-r²SCAN": 0.04, "r²SCAN": 0.07}, {"member": "Si_Ga–Zn_Ga", "note": "It lies on site 1 of Ga's 2 kinds (4 O at a mean 1.84 Å in the crystal) and site 1 of Ga's 2 kinds (4 O at a mean 1.84 Å in the crystal)."}]}, {"quantity": "the classical barrier to capturing a hole, in eV, where the level is in the gap and the curves give one under 2.5", "methods_and_checks": ["DFT, in supercells of 120 to 224 sites, with the screened hybrid HSE06, r²SCAN with 1/ε∞ of exact exchange (DD-r²SCAN), the middle-range hybrid HISS and plain r²SCAN. Each has its own band edges and its own curves, along the line between the two charges' minima. A small v is a vacancy. These missed their lab check: half of 16 in HSE06 were 0.12 to 2.3 eV where the measured activation energy is under 0.09, so a high one doesn't show that the real capture is slow."], "members": [{"member": "Li_Ga–Si_Ga", "note": "It lies on site 1 of Ga's 2 kinds (4 O at a mean 1.84 Å in the crystal) and site 1 of Ga's 2 kinds (4 O at a mean 1.84 Å in the crystal). DD-r²SCAN's and r²SCAN's rest on an extended curve.", "HSE06": 0.0, "DD-r²SCAN": 0.09, "HISS": 0.03, "r²SCAN": 0.07}, {"member": "Be_Ga–Si_Ga", "note": "It lies on site 1 of Ga's 2 kinds (4 O at a mean 1.84 Å in the crystal) and site 1 of Ga's 2 kinds (4 O at a mean 1.84 Å in the crystal). Its own record has further notes. HSE06's, DD-r²SCAN's and r²SCAN's rest on an extended curve.", "HSE06": 0.04, "DD-r²SCAN": 0.0, "HISS": 0.01}, {"member": "C_O–Si_Ga", "note": "It lies on site 1 of Ga's 2 kinds (4 O at a mean 1.84 Å in the crystal) and site 3 of O's 3 kinds (3 Ga at a mean 1.87 Å in the crystal). Its own record has further notes. HSE06's is not found, as the level stops moving."}, {"member": "Si_Ga–O_i", "note": "It lies on site 1 of Ga's 2 kinds (4 O at a mean 1.84 Å in the crystal). 0 is never the stable charge. Its own record has further notes.", "HSE06": 0.03, "HISS": 0.07, "r²SCAN": 0.01}, {"member": "Mg_Ga–Si_Ga", "note": "It lies on site 1 of Ga's 2 kinds (4 O at a mean 1.84 Å in the crystal) and site 2 of Ga's 2 kinds (6 O at a mean 2.00 Å in the crystal). Its own record has further notes. HSE06's and DD-r²SCAN's rest on an extended curve.", "DD-r²SCAN": 0.0, "HISS": 0.02}, {"member": "Ca_Ga–Si_Ga", "note": "It lies on site 1 of Ga's 2 kinds (4 O at a mean 1.84 Å in the crystal) and site 2 of Ga's 2 kinds (6 O at a mean 2.00 Å in the crystal). HSE06's and DD-r²SCAN's rest on an extended curve.", "HSE06": 0.07, "DD-r²SCAN": 0.0, "HISS": 0.01}, {"member": "Fe_Ga–Si_Ga", "note": "It lies on site 1 of Ga's 2 kinds (4 O at a mean 1.84 Å in the crystal) and site 2 of Ga's 2 kinds (6 O at a mean 2.00 Å in the crystal)."}, {"member": "Si_Ga–Zn_Ga", "note": "It lies on site 1 of Ga's 2 kinds (4 O at a mean 1.84 Å in the crystal) and site 1 of Ga's 2 kinds (4 O at a mean 1.84 Å in the crystal). HSE06's, DD-r²SCAN's and r²SCAN's rest on an extended curve.", "HSE06": 0.02, "DD-r²SCAN": 0.02, "HISS": 0.0}]}]}